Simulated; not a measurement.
{"formula": "LaHICl", "space_group": "P6_3mc", "property": "effective masses", "method": {"name": "r²SCAN+rVV10 without spin–orbit coupling or phonons, as the bare bands' conductivity masses, averaged over each edge's carriers at 300 K", "program": "The DFT code and BoltzTraP2 26.3.1"}, "notes": ["A carrier's mass is the harmonic mean over directions.", "The distance to the next band is the least at one k-point, among the states within 0.1 eV of the edge.", "Spin–orbit coupling on its heavy atoms can change the masses markedly.", "Coordinates of k are in the reciprocal axes of the conventional cell.", "The remaining notes are on the crystal's structure and ground state.", "The gap of a halide in r²SCAN+rVV10 is typically 25 to 35% too narrow, by our tests.", "With spin–orbit coupling a gap in r²SCAN+rVV10 is usually too narrow, so it needn't be nearer the real one than the gap without."], "caution": "Some of these results are doubtful; see the notes after them.", "values": {"electron_mass_mₑ": 4.3, "electron_masses_by_direction_mₑ": {"in the ab plane": 3.1, "along c": 20}, "electron_density_of_states_mass_mₑ": 4.1, "effective_density_of_conduction_states_at_300_K_per_cm3": 2.1e+20, "conduction_bottom_at": "Γ", "distance_to_the_next_conduction_band_eV": 0.0, "hole_mass_mₑ": 1.9, "hole_masses_by_direction_mₑ": {"in the ab plane": 1.4, "along c": 10}, "hole_density_of_states_mass_mₑ": 5.4, "effective_density_of_valence_states_at_300_K_per_cm3": 3.2e+20, "valence_top_at": "near k = (0.07, 0.01, 0)", "distance_to_the_next_valence_band_eV": 0.0}, "structure": {"cell": {"a": 4.132, "c": 14.163}, "sites": [["La", "2a", 0, 0, 0], ["H", "2b", "1/3", "2/3", 0.0037], ["I", "2b", "1/3", "2/3", 0.6573], ["Cl", "2b", "1/3", "2/3", 0.3794]], "relaxed_in": "r²SCAN+rVV10", "starting_structure": "a calculated one from the Open Quantum Materials Database"}, "ground_state": {"method": "r²SCAN+rVV10", "program": "dft", "energy_above_hull_meV_per_atom": 3, "magnetic_order": "none"}, "notes_on_the_results": {"on_the_method": {"known_error": "We have no test on bands as narrow as its electrons', whose masses depend strongly on the functional, and whose real carriers often hop as small polarons, while in our tests the holes' masses of nine semiconductors were 13% off HSE06's."}}, "run_times": {"this_property": ["r²SCAN+rVV10 single point with band energies, 4 runs (8 atoms, 72 k-points): from 8 s (bands at 1 k-point) to 26 s (bands at 83 k-points) on 4 vCPUs (Intel Xeon), summing to 68 s.", "r²SCAN+rVV10 single point with band energies, 2 runs (8 atoms, 72 k-points, bands at 320 k-points): 17 to 28 s each on 16 vCPUs (Intel Xeon).", "BoltzTraP2, band interpolation and Boltzmann transport (8 atoms, 16 bands, 169 irreducible k-points): 8 s on 4 vCPUs (AMD EPYC).", "Together these used 17 vCPU-minutes."]}}